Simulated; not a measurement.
{"formula": "Sc2RuIn", "space_group": "P4/mmm", "property": "core-level binding energy in X-ray photoemission", "of": {"line": "Sc 2p3/2"}, "method": {"name": "HSE06 without the valence electrons' spin–orbit coupling, with a core electron lifted to the Fermi level on one atom in a supercell of 32 atoms, and the valence electrons relaxed (ΔSCF)", "program": "dft", "known_error": "In our tests without moments, this calculation in HSE06 missed 25 measured lines of B to Ti by 0.45 eV on average, mostly on the low side."}, "notes": ["The energies are the calculation's own, with no measured line to set their scale. In the supercell, the DFT code's search for a lower state of the electrons was off. Satellites, vibrations and surfaces are left out."], "structure": {"cell": {"a": 3.297, "c": 7.113}, "sites": [["Sc", "2g", 0, 0, 0.2117], ["Ru", "1c", 0.5, 0.5, 0], ["In", "1d", 0.5, 0.5, 0.5]], "relaxed_in": "r²SCAN", "starting_structure": "a measured one from the Crystallography Open Database"}, "values": {"binding_energy_from_the_fermi_level_eV": 398.53, "counted_from": "the Fermi level"}, "ground_state": {"method": "r²SCAN", "program": "dft", "energy_above_hull_meV_per_atom": 0, "magnetic_order": "none"}, "notes_on_the_results": {"notes": ["The same calculation in plain r²SCAN gives 400.83 eV. Part of that difference is the core's own, and alike in all of the element's crystals."]}, "run_times": {"this_property": ["HSE06 single point (4 atoms, 600 k-points): 1.9 min on 16 vCPUs (Intel Xeon).", "HSE06 ΔSCF core-level binding energy from a ground state and a spin-polarised core-hole run (32 atoms, 75 k-points): 36 min on 32 vCPUs (Intel Xeon).", "r²SCAN single point (4 atoms, 600 k-points): 5 s on 4 vCPUs (Intel Xeon).", "r²SCAN ΔSCF core-level binding energy from a ground state and a spin-polarised core-hole run (32 atoms, 75 k-points): 1.8 min on 16 vCPUs (Intel Xeon).", "Together these used 20 vCPU-hours."]}}